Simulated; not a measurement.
{"formula": "Hg2WO4", "space_group": "C2/c", "property": "band gap", "method": {"name": "HSE06, without phonons or spin–orbit coupling, but for the values that name the coupling", "program": "dft", "known_error": "In our tests on 25 oxides of early transition metals to which it gave 2 to 4 eV, HSE06 missed the measured gap, mostly an edge of absorption, by 0.4 eV on average, and was usually too wide."}, "notes": ["HSE06's band edges were sought on its k-mesh, at points where the ground state's bands lie at or near their edges, and where its own levels pointed to a narrower gap. So a place that symmetry doesn't fix is usually taken from those bands, and is only rough.", "The change that spin–orbit coupling makes to the gap is from HSE06 made self-consistent with it.", "Coordinates of k are in the reciprocal axes of the conventional cell."], "structure": {"cell": {"a": 8.793, "b": 11.67, "c": 4.934, "beta": 114.98}, "sites": [["Hg", "8f", 0.1416, 0.1109, 0.4785], ["W", "4e", 0, 0.5981, 0.25], ["O", "8f", 0.1328, 0.4514, 0.1496], ["O", "8f", 0.1426, 0.3075, 0.7018]], "relaxed_in": "r²SCAN", "starting_structure": "a calculated one from the Materials Project"}, "values": {"band_gap_eV": 2.79, "gap_type": "indirect", "valence_top_at": "near k = (0.39, 0, −0.29)", "conduction_bottom_at": "near k = (0.88, 0, −0.51)", "least_direct_gap_eV": 2.95, "least_direct_gap_at": "near k = (0.48, 0, −0.34)", "band_gap_with_spin_orbit_eV": 2.79, "least_direct_gap_with_spin_orbit_eV": 2.92}, "ground_state": {"method": "r²SCAN", "program": "dft", "energy_above_hull_meV_per_atom": 0, "band_gap_eV": 2.18, "band_gap_with_spin_orbit_eV": 2.17, "magnetic_order": "none"}, "notes_on_the_results": {"notes": ["The remaining notes are on the crystal's structure and ground state.", "An estimate puts this formula's other structure higher. It rests on a stored DFT result in the DFT code's r²SCAN+rVV10, shifted by a fit to the scale of the DFT code's r²SCAN. Only the shift depends on a structure that a learned potential relaxed."]}, "run_times": {"this_property": ["HSE06 single point with band energies, 2 runs (14 atoms): 17 s (24 k-points, bands at 3 k-points) and 26 s (45 k-points, bands at 11 k-points) on 16 vCPUs (AMD EPYC).", "HSE06+SOC single point with band energies (14 atoms, 24 k-points, bands at 3 k-points): 2.4 min on 16 vCPUs (AMD EPYC).", "Together these used 50 vCPU-minutes."]}}